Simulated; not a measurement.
{"formula": "Ca5Zn2Bi5", "space_group": "C2/m", "property": "electric field gradients and quadrupole couplings", "method": {"name": "r²SCAN+rVV10", "program": "dft", "known_error": "In our tests on 74 crystals, 83 quadrupole couplings of various elements lay typically 10% from the measured ones, and within 25% four times in five, though small ones can be far off."}, "notes": ["The gradients are for atoms at rest. Vzz is the tensor's principal value of largest size. A coupling is the size of eQVzz/h, for the isotope's tabulated quadrupole moment Q (Stone, IAEA, INDC(NDS)-0833, 2021, and for Bi arXiv:2503.19488). A site's number counts its element's sites in the structure's order. The gradients are calculated with harder PAW data than usual, which can change the gradients at elements other than Bi by about a tenth.", "Spin–orbit coupling is left out, which can move the gradients at and beside Bi. In our tests it moved some heavy elements' by next to nothing, and Bi's in Bi₂Se₃ by over half."], "caution": "Some of these results are doubtful; see the notes after them.", "values": {"sites": {"Ca1": {"Vzz_1e21_V_per_m2": -1.69, "asymmetry": 0.74, "isotope": "43Ca", "quadrupole_coupling_size_MHz": 1.67, "highest_NQR_line_MHz": 0.337}, "Ca2": {"Vzz_1e21_V_per_m2": -1.12, "asymmetry": 0.45, "isotope": "43Ca", "quadrupole_coupling_size_MHz": 1.1, "highest_NQR_line_MHz": 0.231}, "Ca3": {"Vzz_1e21_V_per_m2": 1.44, "asymmetry": 0.73, "isotope": "43Ca", "quadrupole_coupling_size_MHz": 1.42, "highest_NQR_line_MHz": 0.286}, "Zn": {"Vzz_1e21_V_per_m2": 1.77, "asymmetry": 0.81, "isotope": "67Zn", "quadrupole_coupling_size_MHz": 5.21, "highest_NQR_line_MHz": 1.42}, "Bi1": {"Vzz_1e21_V_per_m2": 101, "asymmetry": 0.23, "Vzz_axis": "at 13° to its shortest bond (to Bi)", "isotope": "209Bi", "quadrupole_coupling_size_MHz": 1026, "highest_NQR_line_MHz": 170}, "Bi2": {"Vzz_1e21_V_per_m2": -52.5, "asymmetry": 0.56, "Vzz_axis": "along c", "isotope": "209Bi", "quadrupole_coupling_size_MHz": 536, "highest_NQR_line_MHz": 86.9}, "Bi3": {"Vzz_1e21_V_per_m2": -47.0, "asymmetry": 0.31, "Vzz_axis": "along b", "isotope": "209Bi", "quadrupole_coupling_size_MHz": 480, "highest_NQR_line_MHz": 79.3}}}, "structure": {"cell": {"a": 16.535, "b": 4.53, "c": 11.783, "beta": 128.05}, "sites": [["Ca", "2a", 0, 0, 0], ["Ca", "4i", 0.0976, 0, 0.4036], ["Ca", "4i", 0.1848, 0, 0.8166], ["Zn", "4i", 0.3693, 0, 0.8086], ["Bi", "2d", 0, 0.5, 0.5], ["Bi", "4i", 0.2525, 0, 0.3269], ["Bi", "4i", 0.4272, 0, 0.1188]], "relaxed_in": "r²SCAN+rVV10", "starting_structure": "a calculated one from the Alexandria database"}, "ground_state": {"method": "r²SCAN+rVV10", "program": "dft", "energy_above_hull_meV_per_atom": 119, "magnetic_order": "none"}, "notes_on_the_results": {"notes": ["By Löwdin's projections, Bi1's p orbital along the axis of Vzz holds 0.90 electrons, and the two across it 1.40 each on average; Bi2's p orbital along the axis of Vzz holds 1.51 electrons, and the two across it 1.31 each on average; Bi3's p orbital along the axis of Vzz holds 1.47 electrons, and the two across it 1.33 each on average. These counts move charge from anions to cations, so they compare only between sites with like neighbours, and to about 0.03 electron. In our tests such counts followed large changes of a gradient, but not always those of about 10%.", "At Ca1, Ca2, Ca3 and Zn, a coarser mesh of k-points may change the gradient by up to a quarter, or by 0.04 × 10²¹ V/m² where it is small.", "Where the asymmetry is near 1, Vzz's sign and axis say little."]}, "run_times": {"this_property": ["r²SCAN+rVV10 single point with electric field gradients, 2 runs (12 atoms, 800 eV cutoff): 37 s (300 k-points) and 2.2 min (648 k-points) on 16 vCPUs.", "r²SCAN+rVV10 single point (12 atoms, 300 k-points): 23 s on 16 vCPUs (AMD EPYC).", "Together these used 52 vCPU-minutes."]}}